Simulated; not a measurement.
{"formula": "K2TiI2Br4", "space_group": "C2/m", "property": "electric field gradients and quadrupole couplings", "method": {"name": "r²SCAN+rVV10", "program": "dft", "known_error": "In our tests on 74 crystals, 83 quadrupole couplings of various elements lay typically 10% from the measured ones, and within 25% four times in five, though small ones can be far off."}, "notes": ["The gradients are for atoms at rest. Vzz is the tensor's principal value of largest size. A coupling is the size of eQVzz/h, for the isotope's tabulated quadrupole moment Q (Stone, IAEA, INDC(NDS)-0833, 2021).", "Spin–orbit coupling is left out, which can move the gradients at and beside I. In our tests it moved some heavy elements' by next to nothing, and Bi's in Bi₂Se₃ by over half.", "The remaining notes are on the crystal's structure and ground state.", "The gap of a halide in r²SCAN+rVV10 is typically 25 to 35% too narrow, by our tests.", "With spin–orbit coupling a gap in r²SCAN+rVV10 is usually too narrow, so it needn't be nearer the real one than the gap without."], "structure": {"cell": {"a": 13.153, "b": 7.341, "c": 7.46, "beta": 123.86}, "sites": [["K", "4i", 0.25, 0, 0.7884], ["Ti", "2a", 0, 0, 0], ["I", "4i", 0.2496, 0, 0.3166], ["Br", "8j", 0.0311, 0.2403, 0.7967]], "relaxed_in": "r²SCAN+rVV10", "starting_structure": "a calculated one from the Alexandria database"}, "values": {"sites": {"K": {"Vzz_1e21_V_per_m2": 0.22, "asymmetry": 0.39, "isotope": "39K", "quadrupole_coupling_size_MHz": 0.325, "highest_NQR_line_MHz": 0.167}, "Ti": {"Vzz_1e21_V_per_m2": 2.07, "asymmetry": 0.05, "isotope": "49Ti", "quadrupole_coupling_size_MHz": 12.4, "highest_NQR_line_MHz": 2.65}, "I": {"Vzz_1e21_V_per_m2": 29.4, "asymmetry": 0.04, "isotope": "127I", "quadrupole_coupling_size_MHz": 489, "highest_NQR_line_MHz": 147}, "Br": {"Vzz_1e21_V_per_m2": 16.9, "asymmetry": 0.17, "Vzz_axis": "towards a neighbouring Ti", "isotope": "79Br", "quadrupole_coupling_size_MHz": 126, "highest_NQR_line_MHz": 63.5}}}, "ground_state": {"method": "r²SCAN+rVV10", "program": "dft", "energy_above_hull_meV_per_atom": 6, "magnetic_order": "none"}, "notes_on_the_results": {"notes": ["By Löwdin's projections, Br's p orbital along the axis of Vzz holds 1.70 electrons, and the two across it 1.88 each on average. These counts move charge from anions to cations, so they compare only between sites with like neighbours, and to about 0.03 electron. In our tests an imbalance of under 0.2 electron followed the gradient poorly."]}, "run_times": {"this_property": ["r²SCAN+rVV10 single point with electric field gradients (9 atoms, 5×5×5 k-mesh): 44 s on 4 vCPUs (Intel Xeon).", "r²SCAN+rVV10 single point (9 atoms, 5×5×5 k-mesh): 53 s on 4 vCPUs (Intel Xeon).", "Together these used 6.5 vCPU-minutes."]}}